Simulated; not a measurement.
{"formula": "Cu3P4S3Br3", "space_group": "Pnma", "property": "point defect", "of": {"defect": "Cu vacancy", "site": ["Cu", "8d", 0.1843, 0.0172, 0.4688]}, "method": {"name": "DD-RSH-CAM supercell at one k-point, with the atoms held where r²SCAN left them after a search in PBEsol, and corrected for its size", "program": "VASP 6.6.1, with our DFT code for the band gap and the permittivities, and pydefect 0.10.1 for the correction"}, "notes": ["The remaining notes are on the crystal's structure and ground state.", "r²SCAN binds monovalent Cu in halides too weakly against divalent Cu and the metal, by 0.3 to 0.5 eV for each Cu atom in our tests against measurement. So it makes the real CuCl, CuBr and CuI unstable, and halides with less Cu too stable.", "r²SCAN puts Cu's and Ag's filled d levels too high, so such a compound's gap is typically 0.6 to 1.1 eV too narrow, and can close."], "caution": "Some of these results are doubtful; see the notes after them.", "structure": {"cell": {"a": 18.899, "b": 9.852, "c": 6.611}, "sites": [["Cu", "4c", 0.1335, 0.25, -0.0224], ["Cu", "8d", 0.1843, 0.0172, 0.4688], ["P", "4c", 0.0232, 0.25, 0.8982], ["P", "4c", 0.3508, 0.25, 0.5622], ["P", "8d", 0.1147, 0.6345, 0.3373], ["S", "4c", 0.4415, 0.25, 0.3818], ["S", "8d", 0.0086, 0.5856, 0.2837], ["Br", "4c", 0.1566, 0.25, 0.3414], ["Br", "8d", 0.1959, 0.0488, 0.836]], "relaxed_in": "r²SCAN", "starting_structure": "a calculated one from the Materials Project"}, "values": {"host_band_gap_eV": 3.67, "stable_charges": [0, -1], "transition_levels": [{"charges": "0/-1", "above_valence_band_eV": 1.28, "below_conduction_band_eV": 2.38}]}, "ground_state": {"method": "r²SCAN", "program": "our DFT code", "energy_above_hull_meV_per_atom": 14, "magnetic_order": "none"}, "notes_on_the_results": {"notes": ["Charges from +3 to −1 were calculated, in a supercell of 104 atoms whose images lie 11.9 Å apart. There, at one mean-value k-point, away from Γ, VASP relaxed 14 defect structures with PBEsol, and then, with r²SCAN, the best at each charge that the defect held. A relaxation stops, often at its first step in the second functional, once it is predicted to gain under 4 meV more in the first or 8 meV in the second, and that gain is counted. One that runs out of steps may have up to 50 meV left. The size correction (after Kumagai and Oba) uses a static permittivity of 5.8 to 7.4 by axis. Of two sites it is on the one that is lowest at a charge of +1, by 0.08 eV in PBEsol. Its other charges were started only there, and on another site its levels may differ.", "VASP then ran DD-RSH-CAM on three of the defect's structures and on the perfect cell, with the atoms held. Those are the states that were stable in r²SCAN or might become so, and the hybrid hasn't tested any other charge. The valence-band top is the perfect cell's highest level, moved by r²SCAN's step from its k-point to the true top, and the gap of 3.7 eV is DD-RSH-CAM's by our DFT code. DD-RSH-CAM's share of exact exchange falls from 100% at short range to 19% at long range, which is the inverse of the crystal's electronic permittivity, and is half way between at 0.4 Å. In our tests DD-RSH-CAM gives Cu₂O its measured gap, but makes those of CuCl, CuBr and CuI 0.5 to 0.8 eV too wide.", "As the Fermi level rises through the gap, the defect's charge goes from 0 to −1. (0/−1) lies 1.28 eV above the valence-band top and 2.38 eV below the conduction-band bottom. No positive state was found to be stable in the gap.", "Counting from the valence-band top, the study from r²SCAN's energies, in HSE06's gap of 2.7 eV, has (0/−1) at 0.03 eV. That puts (0/−1) 2.67 eV below HSE06's conduction-band bottom.", "At a charge of 0, with one unpaired electron and 90% of the atoms' spin on one Cu, its nearest P (at first 2.17 Å away) moves by under 0.05 Å on average, and its 3 nearest Br (at first 2.46 to 2.51 Å away) move by under 0.05 Å on average. At a charge of −1, its nearest P (at first 2.17 Å away) moves about 0.05 Å inwards, and its 3 nearest Br (at first 2.46 to 2.51 Å away) move about 0.05 Å outwards.", "At a charge of 0, DD-RSH-CAM leaves a force of 2.4 eV/Å, net of any in the perfect cell, on an atom, so that state might gain up to some tenths of an eV by relaxing."], "on_the_method": {"known_error": "This sort of defect wasn't checked systematically, but donors' levels deeper than 0.1 eV were 0.4 eV from measured ones on average, and anion vacancies' 0.2 eV."}}, "run_times": {"this_property": ["Our DFT code, r²SCAN DFPT permittivity and Born charges with their ground state (52 atoms, 12 k-points, further k-points of its own for the field's response): 3.5 min on 16 vCPUs (AMD EPYC).", "Our DFT code, RPA@r²SCAN dielectric matrix at one q-point with its ground state (52 atoms, 2 k-points, 5,135 empty bands, 100 eV screening cutoff): 11 min on 16 vCPUs (AMD EPYC).", "Our DFT code, DD-RSH-CAM single point (52 atoms, 4 k-points): 4.8 min on 32 vCPUs (Intel Xeon).", "Our DFT code, DD-RSH-CAM's screened stand-in single point with band energies (52 atoms, 4 k-points, bands at 1 k-point): 8.2 min on 32 vCPUs (Intel Xeon).", "Our DFT code, r²SCAN single point (52 atoms, 8 k-points): 27 s on 4 vCPUs (AMD EPYC).", "Our DFT code, HSE06 single point with band energies (52 atoms, 4 k-points, bands at 1 k-point): 3.5 min on 32 vCPUs (AMD EPYC).", "Our DFT code, r²SCAN single point with band energies (52 atoms, 30 k-points, bands at 4 k-points): 26 s on 16 vCPUs (AMD EPYC).", "Our DFT code, r²SCAN DFPT Γ-point phonons, permittivity and Born charges with their ground state (52 atoms, 12 k-points, further k-points of its own for the field's response): 5.8 min on 16 vCPUs (AMD EPYC).", "pydefect, finite-size charge corrections, 16 runs: 2 to 3 s each on 4 vCPUs, summing to 37 s.", "Its runs, timed or not, include those on the perfect crystal, and the semilocal search for the defect's structures."]}}